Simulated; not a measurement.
{"formula": "Fe6Ni5Rh", "space_group": "Cmmm", "property": "plasma frequency and Fermi velocity", "method": {"name": "r²SCAN", "program": "The DFT code and BoltzTraP2 26.3.1", "known_error": "In our tests on 28 metals, its plasma frequencies missed the measured ones by 13% in the median and were mostly too high, most of all in the magnets Fe and FeSn, at 1.7 and 2.6 times the measured."}, "notes": ["BoltzTraP2 interpolated the bands from 4680 irreducible k-points. The sums over the Fermi surface are at 300 K, without spin–orbit coupling. The plasma frequency is Drude's, unscreened. All electrons are taken to have one mean free path λ, which isn't calculated. Correlations that make electrons heavier are left out.", "These are the figures of the magnetic order that is given, and can change much with that order.", "The remaining notes are on the crystal's structure and ground state.", "r²SCAN puts the magnetic metals Cr, Fe and Co too low in energy beside many of their compounds, so one that has been made can seem unstable, most of all where that element is among its competing phases.", "r²SCAN can give a metal moments that are too large, or that the real one lacks, and can choose the wrong order."], "structure": {"cell": {"a": 3.611, "b": 10.838, "c": 7.071}, "sites": [["Fe", "4k", 0, 0, 0.243], ["Fe", "8n", 0, 0.3309, 0.2465], ["Ni", "2b", 0.5, 0, 0], ["Ni", "4i", 0, 0.1667, 0], ["Ni", "4j", 0, 0.1708, 0.5], ["Rh", "2c", 0.5, 0, 0.5]], "relaxed_in": "r²SCAN", "starting_structure": "a calculated one from the Alexandria database"}, "values": {"plasma_frequency_eV": 6.07, "rms_fermi_velocity_1e5_m_per_s": 4.83, "resistivity_times_mean_free_path_1e-16_ohm_m2": 7.72, "lowest_plasma_frequency_eV": 5.72, "highest_plasma_frequency_eV": 6.31, "resistivity_times_mean_free_path_along_best_axis_1e-16_ohm_m2": 6.95, "resistivity_times_mean_free_path_along_worst_axis_1e-16_ohm_m2": 9.37, "spin_polarisation_of_current_percent": 37}, "ground_state": {"method": "r²SCAN", "program": "dft", "energy_above_hull_meV_per_atom": 35, "magnetic_order": "ferromagnetic"}, "notes_on_the_results": {"notes": ["The plasma frequency is 6.31 eV along b, 6.17 along a and 5.72 along c, with a root mean square of 6.07.", "The resistivity times λ is 6.95 × 10⁻¹⁶ Ω m² along b, 7.25 along a and 9.37 along c, with a harmonic mean of 7.72.", "The mean plasma frequency is 5.02 eV for the majority spin and 3.41 eV for the minority spin, which add in squares. In these sums the two spins have 0.15 and 0.55 states per eV and atom, with root-mean-square velocities of 8.68 and 3.06 × 10⁵ m/s. With one relaxation time, the current's spin polarisation is 37%, in favour of the majority spin."]}, "run_times": {"this_property": ["r²SCAN single point with band energies, 29 runs (12 atoms, 750 k-points, spin-polarised): from 30 s (bands at 102 k-points) to 52 s (bands at 312 k-points) on 16 vCPUs, summing to 20 min.", "BoltzTraP2, band interpolation and Boltzmann transport, 4 runs (12 atoms, 20 bands): from 30 s (102 irreducible k-points) to 49 s (1,687 irreducible k-points) on 4 vCPUs (AMD EPYC), summing to 2.5 min.", "BoltzTraP2, band interpolation and Boltzmann transport (12 atoms, 20 bands, 4,680 irreducible k-points): 98 s on 32 vCPUs (Intel Xeon).", "Together these used 6.3 vCPU-hours."]}}